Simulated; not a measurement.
{"formula": "MnNi12Cu3", "space_group": "P4/mmm", "property": "relaxed structure and formation energy", "method": {"name": "r²SCAN", "program": "dft", "known_error": "On magnetic metals in our tests, it missed measured formation enthalpies by 0.08 eV per atom and volumes by 2% on average. Its competing phases and elements may have used any of our builds. Put on one zero, their energies agreed within 0.13 meV per atom in nine of ten, but about one magnetic run in fifty ended in another state."}, "notes": ["A learned potential took the relaxation's first steps, and DFT finished it. No distortion of lower symmetry was looked for, except any that an order of spins or orbitals brings, so the crystal may be unstable against one.", "The hull is built from a list of measured and predicted phases of these elements, in the same method. Most of those were relaxed by a learned potential and then loosely by DFT, which in a few left the potential's cell as it was.", "In our tests the cohesive energies of 22 transition metals missed by 0.4 eV per atom on average, and a compound carries its elements' errors in proportion.", "The states at the Fermi level are averaged over about 0.1 eV.", "A label such as Ni1 counts that element's sites, in the structure's order.", "The formation energy is relative to antiferromagnetic δ-Mn (lower in r²SCAN than its usual form), ferromagnetic fcc Ni and fcc Cu.", "Our list of phases has no other structure of this formula, so none was compared.", "r²SCAN can give a metal moments that are too large, or that the real one lacks, and can choose the wrong order."], "caution": "Some of these results are doubtful; see the notes after them.", "values": {"formation_energy_eV_per_atom": -0.008, "energy_above_hull_meV_per_atom": 42, "cohesive_energy_eV_per_atom": 4.43, "band_gap_eV": 0.0, "states_at_fermi_level_per_eV_per_atom": 0.76, "unenhanced_sommerfeld_coefficient_mJ_per_K2_per_mol_of_atoms": 1.8, "density_g_per_cm3": 9.12, "volume_Å3_per_atom": 10.81, "magnetic_order": "ferromagnetic", "kind_of_order_is_decided_in_this_method": false, "net_moment_μB_per_formula_unit": 10.8, "dimensions_of_bonding": 3, "is_polar": false, "nearest_neighbours_Å": {"Ni–Cu": 2.47, "Ni–Ni": 2.47, "Mn–Ni": 2.48}, "neighbours": {"Mn": "12 Ni (4 at 2.48 and 8 at 2.51 Å) [cuboctahedron]", "Ni1": "4 Mn at 2.48 Å and 8 Ni at 2.51 Å [cuboctahedron]", "Ni2, Ni3 and Ni5": "8 Ni at 2.47 to 2.48 Å and 4 Cu at 2.47 to 2.48 Å [cuboctahedron]", "Ni4": "8 Ni (2 at 2.47, 4 at 2.48 and 2 at 2.51 Å), 2 Cu at 2.48 Å and 2 Mn at 2.51 Å [cuboctahedron]", "Cu1 and Cu2": "12 Ni at 2.47 to 2.48 Å [cuboctahedron]"}, "shortest_distances_of_other_pairs_Å": {"Cu–Cu": 3.48, "Mn–Mn": 3.51, "Mn–Cu": 3.54}, "lowest_mixture_of_other_formulas": [{"formula": "Ni", "share_of_atoms": 0.562}, {"formula": "MnNi3", "space_group": "Pm-3m", "share_of_atoms": 0.25, "formation_energy_eV_per_atom": -0.203, "structure_is_from": "the Materials Project"}, {"formula": "Cu", "share_of_atoms": 0.188}], "energy_above_that_mixture_meV_per_atom": 42}, "structure": {"cell": {"a": 3.51, "c": 14.04}, "sites": [["Mn", "1a", 0, 0, 0], ["Ni", "1c", 0.5, 0.5, 0], ["Ni", "1d", 0.5, 0.5, 0.5], ["Ni", "2h", 0.5, 0.5, 0.2514], ["Ni", "4i", 0, 0.5, 0.1276], ["Ni", "4i", 0, 0.5, 0.3761], ["Cu", "1b", 0, 0, 0.5], ["Cu", "2g", 0, 0, 0.2524]], "relaxed_in": "r²SCAN", "before_relaxation": {"source": "a calculated one from the Alexandria database", "space_group": "P4/mmm", "cell": {"a": 3.537, "c": 14.245}, "sites": [["Mn", "1a", 0, 0, 0], ["Ni", "1c", 0.5, 0.5, 0], ["Ni", "1d", 0.5, 0.5, 0.5], ["Ni", "2h", 0.5, 0.5, 0.2499], ["Ni", "4i", 0, 0.5, 0.1258], ["Ni", "4i", 0, 0.5, 0.3758], ["Cu", "1b", 0, 0, 0.5], ["Cu", "2g", 0, 0, 0.2515]]}}, "notes_on_the_results": {"notes": ["The magnetic order is undecided, since the lowest states are too close to rank with confidence."]}, "run_times": {"relaxation_and_ground_state": ["The learned potential PET-OMat, first guess at the structure, which DFT may not use (16 atoms): 8 s on 4 vCPUs (Intel Xeon).", "r²SCAN single point, 3 runs (16 atoms, spin-polarised): from 20 s (50 k-points) to 47 s (256 k-points, light settings) on 4 vCPUs (Intel Xeon), summing to 1.9 min.", "r²SCAN single point, 7 runs (spin-polarised): from 13 s (16 atoms, 484 k-points, light settings) to 4.7 min (64 atoms, 121 k-points, light settings) on 16 vCPUs, summing to 12 min.", "r²SCAN relaxation, 2 runs (spin-polarised): 26 s (16 atoms, 256 k-points, 5 steps) and 74 s (32 atoms, 128 k-points, 4 steps) on 16 vCPUs (Intel Xeon).", "r²SCAN single point, 3 runs (spin-polarised, light settings): from 2.0 min (32 atoms, 128 k-points) to 4.0 min (64 atoms, 64 k-points) on 16 vCPUs, summing to 8.1 min.", "r²SCAN single point, 2 runs (32 atoms, 576 k-points, spin-polarised): 38 min to 2.0 h each on 32 vCPUs (AMD EPYC).", "r²SCAN relaxation (32 atoms, 128 k-points, spin-polarised, 4 steps): 17 min on 32 vCPUs (AMD EPYC).", "r²SCAN single point with band energies (16 atoms, 1,200 k-points, bands at 141 k-points, spin-polarised): 96 s on 16 vCPUs (Intel Xeon).", "Together these used 99 vCPU-hours."]}}